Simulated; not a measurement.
{"material": "amorphous P₀.₅Si₀.₅O₁.₃₇N₀.₅₉ on GaN", "family": "amorphous insulators on GaN and silicon carbide", "design": {"channel": "GaN", "host": "P", "guest": "Si", "share": 0.5, "nitrogen": 0.3}, "what": "one cell of amorphous P₀.₅Si₀.₅O₁.₃₇N₀.₅₉", "formula": "N24O54P20Si20", "method": "Quenched from the melt with the learned potential PET-MAD, which also gave the vibrations, and relaxed with its cell in r²SCAN (our DFT code). The gap with vibrations is from one snapshot, so its difference from the gap at rest is noisy. A gap is at Γ. It passes over one filled level for every 20 anions, and up to as many empty ones that are spread over fewer than ten atoms. The optical permittivity is from r²SCAN in VASP.", "check_against_measurements": {"summary": "Barriers for holes were compared with 18 photoemission values from three groups, mostly of simple oxides on GaN. A change of insulator within one group's values was 0.63 eV off, against 1.03 eV for predicting no change, but among the metal oxides alone it was hardly better than predicting no change. Barriers for electrons failed the same check (1.6 eV off, no better than no change), and oxynitrides, the interface's own dipole and the other properties are unchecked.", "properties": {"barrier for holes": {"bar": "missed, with an error in a change of 0.63 eV, where 0.5 was allowed and predicting no change gives 1.03", "least_change_taken_as_resolved": "0.65 eV"}}, "failed": {"barrier for electrons": "an error in a change of 1.63 eV, against a bar of 0.50 and 1.60 for predicting no change"}}, "known_limit": "Against 12 measured cases on GaN and SiC, ten of this method's conduction edges were within about 0.8 eV, as often high as low. MgO's was about 3 eV too low, and that of an oxide of Al and Ti 1.5 eV too high. So a change in the barrier for electrons between insulators was no better than predicting none.", "caveats": ["By our own rule, a cell is partly crystallised if its cations' strongest Bragg peak is over half a perfect crystal's. Glassy ones have 0.15 to 0.4 of it, and some lie between.", "The hybrid's gaps of these glasses can miss those of real films by about 2 eV either way. Silica's is 9.9 eV against a measured 8.9 (Afanas'ev and Stesmans, 2000), and MgO's barriers on GaN are 2.3 eV for holes and 0.1 for electrons, against a measured 1.2 and 2.8 (Supardan and colleagues, 2019)."], "quench_ps": 13.8, "partly_crystallised": false, "density_g_cm3": 2.158, "optical_permittivity_zz": 2.432, "gap_ev": {"r2scan": 4.465, "hse06": 5.409, "dielectric_dependent_pbe0": 7.68, "dielectric_dependent_pbe0_with_vibrations": 6.855}, "cations": {"P": {"anions_around": 3.75, "median_bond_angstrom": 1.57}, "Si": {"anions_around": 4.0, "median_bond_angstrom": 1.641}}, "largest_force_left_ev_angstrom": 0.033, "structure_from_learned_potential": {"lattice_angstrom": [[12.327, 0.0, 0.0], [0.0, 12.327, 0.0], [0.0, 0.0, 12.327]], "sites_fractional": [["P", 0.9684, 0.9469, 0.1963], ["O", 0.6864, 0.1783, 0.7946], ["P", 0.3761, 0.6994, 0.9835], ["N", 0.4066, 0.1014, 0.4805], ["N", 0.1356, 0.5879, 0.3886], ["N", 0.4603, 0.084, 0.2698], ["O", 0.0996, 0.1944, 0.8882], ["Si", 0.5127, 0.0785, 0.1494], ["O", 0.5911, 0.4545, 0.7873], ["P", 0.9508, 0.7524, 0.1437], ["N", 0.6828, 0.8516, 0.2079], ["O", 0.8379, 0.7306, 0.636], ["N", 0.5127, 0.2037, 0.6603], ["N", 0.6994, 0.6359, 0.2509], ["Si", 0.7763, 0.991, 0.5325], ["O", 0.0716, 0.0446, 0.7353], ["O", 0.3759, 0.4327, 0.0967], ["O", 0.1875, 0.3608, 0.1481], ["O", 0.6701, 0.9093, 0.5633], ["O", 0.2074, 0.5363, 0.7791], ["O", 0.7935, 0.0711, 0.6352], ["O", 0.8755, 0.9049, 0.5215], ["O", 0.8225, 0.7206, 0.4201], ["N", 0.0901, 0.2806, 0.5556], ["O", 0.2901, 0.468, 0.5984], ["P", 0.2665, 0.4677, 0.8777], ["Si", 0.226, 0.222, 0.8594], ["O", 0.244, 0.9272, 0.7722], ["P", 0.3415, 0.9184, 0.0844], ["P", 0.2657, 0.7999, 0.3944], ["Si", 0.2546, 0.5858, 0.326], ["O", 0.4318, 0.3371, 0.4992], ["Si", 0.2924, 0.0252, 0.4707], ["O", 0.3656, 0.7965, 0.0912], ["O", 0.1746, 0.8582, 0.3222], ["O", 0.0336, 0.6692, 0.1402], ["Si", 0.5527, 0.1909, 0.7834], ["Si", 0.459, 0.6664, 0.6094], ["O", 0.5456, 0.4698, 0.0024], ["N", 0.9899, 0.8749, 0.0799], ["O", 0.0957, 0.8459, 0.9], ["P", 0.2394, 0.4593, 0.1087], ["P", 0.7061, 0.1732, 0.3987], ["N", 0.3887, 0.4866, 0.8561], ["Si", 0.1178, 0.6662, 0.4912], ["O", 0.1409, 0.6085, 0.6142], ["N", 0.5794, 0.1689, 0.4364], ["N", 0.2134, 0.5007, 0.988], ["Si", 0.2021, 0.035, 0.7088], ["N", 0.5076, 0.2867, 0.8791], ["P", 0.4978, 0.0706, 0.3879], ["N", 0.831, 0.737, 0.1029], ["O", 0.4956, 0.7417, 0.9311], ["P", 0.5764, 0.8497, 0.4989], ["P", 0.7196, 0.7241, 0.164], ["Si", 0.5008, 0.4203, 0.8817], ["Si", 0.7098, 0.6673, 0.3798], ["Si", 0.7858, 0.1053, 0.7601], ["P", 0.9969, 0.8979, 0.9524], ["N", 0.6158, 0.7694, 0.3991], ["O", 0.7215, 0.38, 0.5533], ["Si", 0.2327, 0.8571, 0.882], ["Si", 0.7354, 0.9656, 0.1481], ["P", 0.621, 0.722, 0.9406], ["N", 0.5484, 0.9432, 0.4001], ["O", 0.9949, 0.0208, 0.9352], ["O", 0.3133, 0.1907, 0.9516], ["O", 0.8682, 0.5376, 0.5673], ["N", 0.7698, 0.0687, 0.422], ["O", 0.6334, 0.7005, 0.0667], ["O", 0.2036, 0.7714, 0.5012], ["N", 0.2921, 0.7404, 0.8971], ["O", 0.2236, 0.0238, 0.5814], ["N", 0.326, 0.7068, 0.3378], ["O", 0.7759, 0.9634, 0.0198], ["N", 0.6737, 0.8302, 0.8997], ["O", 0.4518, 0.9763, 0.0797], ["O", 0.2485, 0.5563, 0.1916], ["Si", 0.1786, 0.9815, 0.273], ["N", 0.058, 0.3013, 0.6354], ["O", 0.7752, 0.9865, 0.8204], ["Si", 0.4797, 0.2172, 0.5366], ["Si", 0.4457, 0.1855, 0.9481], ["O", 0.9223, 0.5946, 0.7689], ["O", 0.2199, 0.0621, 0.3675], ["O", 0.2539, 0.1476, 0.7532], ["O", 0.3336, 0.9018, 0.4346], ["O", 0.9506, 0.8317, 0.2541], ["O", 0.8548, 0.0031, 0.1972], ["O", 0.0075, 0.732, 0.5162], ["O", 0.4957, 0.0945, 0.864], ["O", 0.488, 0.1798, 0.0719], ["O", 0.6902, 0.563, 0.4634], ["N", 0.7238, 0.5613, 0.677], ["O", 0.7415, 0.2626, 0.3303], ["O", 0.3332, 0.6568, 0.6614], ["P", 0.627, 0.5728, 0.7683], ["P", 0.7714, 0.9029, 0.9106], ["O", 0.2291, 0.3504, 0.8356], ["N", 0.4937, 0.7913, 0.5726], ["O", 0.2746, 0.9422, 0.9802], ["N", 0.06, 0.023, 0.2275], ["P", 0.7428, 0.4957, 0.5562], ["O", 0.8999, 0.1566, 0.8021], ["P", 0.5597, 0.8427, 0.2931], ["P", 0.4743, 0.5134, 0.0989], ["Si", 0.8877, 0.775, 0.5182], ["P", 0.8509, 0.6112, 0.6773], ["N", 0.6677, 0.6234, 0.8757], ["O", 0.6443, 0.0577, 0.1524], ["O", 0.5344, 0.6385, 0.7165], ["O", 0.4674, 0.5581, 0.5327], ["P", 0.2458, 0.5662, 0.6633], ["O", 0.2747, 0.9662, 0.1771], ["O", 0.8922, 0.8484, 0.8979], ["Si", 0.3843, 0.4597, 0.4959], ["Si", 0.0167, 0.1099, 0.835], ["O", 0.3341, 0.4879, 0.3797]]}, "structure_after_r2scan": {"lattice_angstrom": [[12.502, 0.261, 0.175], [0.261, 11.841, -0.282], [0.175, -0.282, 12.396]], "sites_fractional": [["P", 0.9646, 0.9529, 0.2036], ["O", 0.6806, 0.176, 0.8143], ["P", 0.3885, 0.7015, 0.9819], ["N", 0.4033, 0.1049, 0.4827], ["N", 0.1465, 0.5755, 0.4024], ["N", 0.4547, 0.089, 0.2702], ["O", 0.0934, 0.2083, 0.8981], ["Si", 0.5069, 0.0849, 0.1488], ["O", 0.5782, 0.4481, 0.7725], ["P", 0.9608, 0.749, 0.1442], ["N", 0.6897, 0.8477, 0.204], ["O", 0.8362, 0.7068, 0.6323], ["N", 0.5244, 0.1812, 0.6641], ["N", 0.7133, 0.6259, 0.242], ["Si", 0.7695, 0.9961, 0.541], ["O", 0.0722, 0.0504, 0.7429], ["O", 0.3782, 0.4414, 0.0811], ["O", 0.1967, 0.3557, 0.115], ["O", 0.6605, 0.9193, 0.5611], ["O", 0.2032, 0.5587, 0.785], ["O", 0.7911, 0.0745, 0.6471], ["O", 0.8622, 0.8964, 0.5293], ["O", 0.821, 0.7025, 0.4214], ["N", 0.1274, 0.2868, 0.5423], ["O", 0.2878, 0.4802, 0.603], ["P", 0.2626, 0.4881, 0.8792], ["Si", 0.219, 0.2341, 0.8708], ["O", 0.2466, 0.9301, 0.776], ["P", 0.3358, 0.9263, 0.0877], ["P", 0.2647, 0.8007, 0.3925], ["Si", 0.2613, 0.5737, 0.3338], ["O", 0.4353, 0.3377, 0.5242], ["Si", 0.2898, 0.0319, 0.4744], ["O", 0.3603, 0.7978, 0.093], ["O", 0.179, 0.8587, 0.317], ["O", 0.0486, 0.6653, 0.1421], ["Si", 0.5501, 0.1813, 0.7904], ["Si", 0.4564, 0.6772, 0.6126], ["O", 0.5415, 0.4862, 0.9878], ["N", 0.994, 0.8776, 0.084], ["O", 0.1057, 0.8426, 0.9039], ["P", 0.244, 0.4646, 0.1003], ["P", 0.6998, 0.1764, 0.3991], ["N", 0.3827, 0.5021, 0.8494], ["Si", 0.1202, 0.6706, 0.4962], ["O", 0.1414, 0.6339, 0.625], ["N", 0.5737, 0.1695, 0.4369], ["N", 0.2158, 0.531, 0.9931], ["Si", 0.2015, 0.0402, 0.7148], ["N", 0.4928, 0.2886, 0.8783], ["P", 0.4928, 0.0745, 0.3849], ["N", 0.8468, 0.7269, 0.1001], ["O", 0.5108, 0.7423, 0.9438], ["P", 0.5746, 0.8537, 0.4961], ["P", 0.7345, 0.7147, 0.1576], ["Si", 0.4914, 0.4272, 0.874], ["Si", 0.7131, 0.6532, 0.3728], ["Si", 0.7862, 0.1071, 0.7733], ["P", 0.0046, 0.8986, 0.9577], ["N", 0.6181, 0.7624, 0.3967], ["O", 0.7103, 0.3507, 0.53], ["Si", 0.24, 0.861, 0.8843], ["Si", 0.7359, 0.968, 0.1501], ["P", 0.6354, 0.7135, 0.9389], ["N", 0.5464, 0.942, 0.3939], ["O", 0.9978, 0.0262, 0.9424], ["O", 0.3056, 0.1964, 0.9579], ["O", 0.8586, 0.504, 0.5462], ["N", 0.7706, 0.0776, 0.4356], ["O", 0.6571, 0.682, 0.0586], ["O", 0.1962, 0.7838, 0.4976], ["N", 0.3133, 0.7457, 0.8938], ["O", 0.2245, 0.0284, 0.5874], ["N", 0.3289, 0.6974, 0.343], ["O", 0.786, 0.9664, 0.0247], ["N", 0.6895, 0.8246, 0.9075], ["O", 0.4449, 0.9799, 0.0792], ["O", 0.2484, 0.5474, 0.201], ["Si", 0.1722, 0.9898, 0.2806], ["N", 0.0482, 0.2908, 0.5824], ["O", 0.7873, 0.9816, 0.8257], ["Si", 0.4826, 0.2109, 0.5482], ["Si", 0.4363, 0.1895, 0.9522], ["O", 0.9136, 0.5498, 0.747], ["O", 0.2119, 0.0708, 0.3788], ["O", 0.2496, 0.1565, 0.761], ["O", 0.3326, 0.9035, 0.4305], ["O", 0.9491, 0.8333, 0.2559], ["O", 0.8491, 0.0098, 0.2044], ["O", 0.0035, 0.7301, 0.512], ["O", 0.4913, 0.088, 0.8703], ["O", 0.4803, 0.1884, 0.0739], ["O", 0.6874, 0.5417, 0.4457], ["N", 0.715, 0.5405, 0.6583], ["O", 0.7246, 0.2502, 0.3121], ["O", 0.3313, 0.6754, 0.667], ["P", 0.6227, 0.5652, 0.7549], ["P", 0.7841, 0.8991, 0.9155], ["O", 0.2243, 0.3658, 0.8435], ["N", 0.492, 0.8013, 0.5716], ["O", 0.269, 0.9506, 0.9869], ["N", 0.0515, 0.0298, 0.2415], ["P", 0.7349, 0.4701, 0.5359], ["O", 0.8954, 0.1632, 0.8157], ["P", 0.5656, 0.8338, 0.2896], ["P", 0.4664, 0.534, 0.0859], ["Si", 0.8812, 0.7621, 0.5193], ["P", 0.844, 0.5794, 0.6607], ["N", 0.674, 0.6143, 0.8579], ["O", 0.6369, 0.0581, 0.1499], ["O", 0.5341, 0.6458, 0.714], ["O", 0.4644, 0.5628, 0.5342], ["P", 0.2443, 0.5858, 0.67], ["O", 0.2689, 0.9805, 0.1821], ["O", 0.9064, 0.8427, 0.9015], ["Si", 0.3847, 0.4606, 0.5033], ["Si", 0.014, 0.1196, 0.8452], ["O", 0.3431, 0.4729, 0.3836]]}, "run_times": ["r²SCAN and HSE06 on the channel's crystal in our DFT code (4 atoms): 11 s on 16 vCPUs (Intel Xeon).", "melt, quench and vibrations of the glass with PET-MAD, 6 runs (118 atoms): 1,378 to 2,872 s each on 4 vCPUs (AMD EPYC, Intel Xeon).", "r²SCAN relaxation of the glass in our DFT code, 5 runs (118 atoms): 249 to 3,296 s each on 16 vCPUs (Intel Xeon).", "levels of the glass in our DFT code, once with HSE06 and twice with dielectric-dependent PBE0, 5 runs (118 atoms): 300 to 547 s each on 16 vCPUs (Intel Xeon).", "r²SCAN relaxation of the glass in our DFT code, with no result: 556 s on 16 vCPUs (Intel Xeon).", "melt and quench of the insulator on the channel with PET-MAD, 10 runs (300 atoms): 819 to 1,888 s each on 16 vCPUs (AMD EPYC, Intel Xeon).", "r²SCAN relaxation of the stack in our DFT code, 10 runs (390 atoms): 415 to 1,320 s each on 16 vCPUs (Intel Xeon)."]}